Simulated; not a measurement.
{"formula": "C10H12CdN10O12", "space_group": "P-1", "property": "effective masses", "method": {"name": "r²SCAN+rVV10 without spin–orbit coupling or phonons, as the bare bands' conductivity masses, averaged over each edge's carriers at 300 K", "program": "The DFT code and BoltzTraP2 26.3.1"}, "notes": ["A carrier's mass is the harmonic mean over directions.", "The distance to the next band is the least at one k-point, among the states within 0.1 eV of the edge.", "Coordinates of k are in the reciprocal axes of the conventional cell.", "The remaining notes are on the crystal's structure and ground state.", "In a crystal of molecules, the gap in r²SCAN+rVV10 was typically 35 to 45% narrower than by G₀W₀ in our tests."], "caution": "Some of these results are doubtful; see the notes after them.", "structure": {"cell": {"a": 6.857, "b": 8.019, "c": 8.865, "alpha": 110.33, "beta": 100.64, "gamma": 104.48}, "sites": [["Cd", "1a", 0, 0, 0], ["C", "2i", 0.2271, 0.9386, 0.5467], ["C", "2i", 0.2312, 0.1869, 0.7624], ["C", "2i", 0.2838, 0.1345, 0.6105], ["C", "2i", 0.3407, 0.5113, 0.8114], ["C", "2i", 0.3719, 0.2764, 0.5558], ["O", "2i", 0.0648, 0.4746, 0.3564], ["O", "2i", 0.1616, 0.3202, 0.1439], ["O", "2i", 0.1939, 0.612, 0.2069], ["O", "2i", 0.2681, 0.9376, 0.1303], ["O", "2i", 0.3715, 0.6787, 0.8944], ["O", "2i", 0.4324, 0.2515, 0.4287], ["N", "2i", 0.1378, 0.4706, 0.2369], ["N", "2i", 0.1501, 0.037, 0.7923], ["N", "2i", 0.1503, 0.8876, 0.6575], ["N", "2i", 0.2622, 0.3708, 0.8604], ["N", "2i", 0.3873, 0.4552, 0.6602], ["H", "2i", 0.0849, 0.753, 0.6487], ["H", "2i", 0.2318, 0.8358, 0.431], ["H", "2i", 0.2266, 0.4057, 0.9718], ["H", "2i", 0.3344, 0.8542, 0.0678], ["H", "2i", 0.368, 0.0404, 0.2331], ["H", "2i", 0.45, 0.5642, 0.6277]], "relaxed_in": "r²SCAN+rVV10", "starting_structure": "a measured one from the Crystallography Open Database"}, "values": {"electron_mass_mₑ": 11, "electron_masses_by_direction_mₑ": {"at 14° from [1−10]": 8.2, "at 12° from [11−1]": 10, "at 17° from [111]": 23}, "electron_density_of_states_mass_mₑ": 11, "effective_density_of_conduction_states_at_300_K_per_cm3": 8.7e+20, "conduction_bottom_at": "zone-boundary point k = (0.5, −0.5, 0.5)", "distance_to_the_next_conduction_band_eV": 0.02, "hole_mass_mₑ": 4.6, "hole_masses_by_direction_mₑ": {"at 5° from [111]": 2.0, "at 20° from a": 9.4, "at 12° from [11−1]": 25}, "hole_density_of_states_mass_mₑ": 7.1, "effective_density_of_valence_states_at_300_K_per_cm3": 4.8e+20, "valence_top_at": "zone-boundary point k = (0.5, −0.5, 0.5)", "distance_to_the_next_valence_band_eV": 0.2}, "ground_state": {"method": "r²SCAN+rVV10", "program": "dft", "energy_above_hull_meV_per_atom": 288, "magnetic_order": "none"}, "notes_on_the_results": {"notes": ["HSE06 puts the conduction bottom at zone-boundary point k = (0, 0.5, 0), so the electrons' masses may differ from these.", "The remaining notes are on the crystal's structure and ground state.", "Its volume ends 6% smaller than in the measured structure from which it began. The calculation leaves out thermal and zero-point expansion."], "on_the_method": {"known_error": "We have no test on crystals of molecules or on bands as narrow as its electrons' and holes', whose masses depend strongly on the functional, and whose real carriers often hop as small polarons."}}, "run_times": {"this_property": ["r²SCAN+rVV10 single point with band energies, 6 runs (45 atoms, 36 k-points): from 10 s (bands at 1 k-point) to 82 s (bands at 320 k-points) on 16 vCPUs (Intel Xeon), summing to 4.5 min.", "BoltzTraP2, band interpolation and Boltzmann transport (45 atoms, 8 bands, 386 irreducible k-points): 5 s on 4 vCPUs (Intel Xeon).", "Together these used 72 vCPU-minutes."]}}